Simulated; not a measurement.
{"conductor": "Mo (bcc)", "boundary": "Σ43 (335)[1-10] symmetric tilt boundary", "disorientation_deg": 60.8, "series": ["The resistance of grain boundaries in Mo (bcc): symmetric tilt about [1-10]", "The resistance of the Σ43 (335)[1-10] symmetric tilt boundary in cubic conductors"], "method": "Landauer transmission at zero bias between two semi-infinite perfect crystals, from plane-wave PAW DFT in our DFT code, in r²SCAN, PBEsol and LAK (the meta-GGA of Lebeda, Aschebrock and Kümmel), all on one structure. The junction's potential comes from a slab of 228 atoms, with about 15 Å or more of each crystal, k-points that span 38 Å or more, a Gaussian smearing of 0.1 eV and no search for lower electronic states. Each crystal's potential comes from a bulk run of its own. The plane waves fade out smoothly around 450 eV in r²SCAN, 300 eV in PBEsol and 570 eV in LAK. The conductance per area, G, is averaged over the electrons' energies at 300 K, with the atoms at rest, and is summed over 288 inequivalent k-points in r²SCAN, which the program refined. With G₁ and G₂ the perfect crystals' ballistic conductances, the specific resistance is 1/G − (1/G₁ + 1/G₂)/2, a formula that takes the arriving electrons' directions to be randomised. 1 fΩ m² is 10⁻¹⁵ Ω m². In r²SCAN, PBEsol and LAK we left out the program's second self-consistent run, at 300 K and on refined k-points.", "structure_found_by": "The clean boundary is flat, ordered and at 0 K. 1,033 trials on interatomic potentials, ranked by the learned potential PET-MAD, proposed its forms. r²SCAN relaxed the best in a periodic bicrystal, whose boundaries are about 13 Å apart, and this is the lowest that ended soundly, or the simplest that ties with it. It was then set between two perfect crystals at r²SCAN's lattice, which were held at the offset of that bicrystal's grains, and r²SCAN relaxed the 25 Å between them again, in a slab with about 7 Å or more of each.", "tests": "On 15 ordered grain boundaries in 11 conductors, 25 Å of each crystal in the slab changed the resistance by at most 0.5%. Relaxing a region about 10 Å thicker around each of those boundaries changed its resistance by at most 2%. As a second code, SIESTA with TBtrans repeated 200 of our smaller ordered boundaries in PBEsol, on the same structures and by the same formula. Of those, 95 had a guest, and 183 were drawn at random. It gave no result on 2 more. Our DFT code's whole resistance differed from SIESTA's by a median 1.3%, and by at most 20%.", "lab_check": "This method missed its lab check. As a share of what measured polycrystals show for each boundary crossed, which is itself uncertain by up to twofold, the median resistance of clean coincidence boundaries was about 90% in Al, 20% in Cu and 20% in Ni. Against less certain measurements it was about 50% in Au and 80% in Mo. Aluminium's coherent twin resisted 9 times as much as in its one measurement, in each of two programs. Earlier studies by this method missed too, as real boundaries in bulk metals resisted more than the calculated ones.", "doubts": ["Some of these results are doubtful; see the notes after them."], "results": {"r²SCAN": {"specific_resistance_fOhm_m2": 0.699, "conductance_per_fOhm_m2": 0.6533, "perfect_crystal's_ballistic_conductance_per_fOhm_m2": 1.2, "percent_of_channels_reflected": 45.7, "program's_estimate_of_the_k_sum's_error_in_the_conductance_percent": 0.9}, "PBEsol": {"specific_resistance_fOhm_m2": 0.664, "conductance_per_fOhm_m2": 0.6805, "perfect_crystal's_ballistic_conductance_per_fOhm_m2": 1.24, "percent_of_channels_reflected": 45.2, "program's_estimate_of_the_k_sum's_error_in_the_conductance_percent": 0.9}, "LAK": {"specific_resistance_fOhm_m2": 0.744, "conductance_per_fOhm_m2": 0.621, "perfect_crystal's_ballistic_conductance_per_fOhm_m2": 1.15, "percent_of_channels_reflected": 46.2, "program's_estimate_of_the_k_sum's_error_in_the_conductance_percent": 0.9}}, "range_across_methods_as_percent_of_their_mean": 11.4, "resistivity_that_one_such_boundary_across_a_line_every_10_nm_would_add_uOhm_cm": {"r²SCAN": 6.99, "PBEsol": 6.64, "LAK": 7.44}, "copper_calculated_likewise": {"boundary": "Σ5 (210)[001] symmetric tilt boundary", "specific_resistance_fOhm_m2": {"r²SCAN": 0.142, "PBEsol": 0.14, "LAK": 0.146}, "this_boundary's_over_that": {"r²SCAN": 4.9, "PBEsol": 4.7, "LAK": 5.1}}, "the_boundary": {"about": "In r²SCAN, for the clean boundary in the periodic bicrystal. A bond joins atoms within 3.8 Å. An atom is disturbed if its neighbours lie, as a root mean square, over a tenth of the shortest bond from their places in either grain.", "lattice_constants_A": [3.151, 3.151, 3.151], "energy_J_m2": 1.64, "excess_volume_A3_per_A2": 0.12, "repeat's_area_A2": 65.1, "the_boundary's_plane_is": "no mirror or glide plane", "disturbed_atoms_per_nm2": 26.1, "net_bonds_missing_per_nm2": 4.6, "shortest_distances_A": {"bicrystal": {"Mo–Mo": 2.44}, "bulk": {"Mo–Mo": 2.73}}}, "its_electrons": {"method": "r²SCAN", "percent_reflected_at_0.15_eV_below_the_Fermi_level_at_it_and_0.15_eV_above": [44, 46, 47], "least_and_most_Bader_charge_e": {"between_the_crystals": {"Mo": [-0.17, 0.11]}, "in_the_lower_crystal": {"Mo": 0.0}}}, "structure": {"repeat_in_the_plane_A": [[4.4559, 0.0, 0.0], [2.2279, 14.6095, 0.0]], "lower_crystal": {"fills_the_heights_below_A": 0.486, "vectors_A": [[-4.4559, 0.0, 0.0], [2.2279, -14.6095, 0.0], [0.0, 2.7181, 0.2402]], "atoms_A": [["Mo", 2.228, 1.005, 6.612]]}, "atoms_between_A": [["Mo", 4.456, 6.111, 0.603], ["Mo", 4.456, 8.829, 0.85], ["Mo", 4.456, 11.543, 1.093], ["Mo", 4.456, 14.247, 1.334], ["Mo", 2.228, 2.358, 1.56], ["Mo", 2.228, 5.086, 1.8], ["Mo", 2.228, 7.808, 2.04], ["Mo", 2.228, 10.519, 2.29], ["Mo", 2.228, 13.222, 2.528], ["Mo", 4.456, 1.326, 2.761], ["Mo", 4.456, 4.06, 2.99], ["Mo", 4.456, 6.792, 3.236], ["Mo", 4.456, 9.504, 3.492], ["Mo", 4.456, 12.197, 3.742], ["Mo", 2.228, 0.298, 3.959], ["Mo", 2.228, 3.028, 4.183], ["Mo", 2.228, 5.777, 4.428], ["Mo", 2.228, 8.499, 4.693], ["Mo", 2.228, 11.19, 4.956], ["Mo", 2.228, 13.876, 5.186], ["Mo", 4.456, 1.992, 5.375], ["Mo", 4.456, 4.749, 5.6], ["Mo", 4.456, 7.496, 5.889], ["Mo", 4.456, 10.181, 6.179], ["Mo", 4.456, 12.866, 6.408], ["Mo", 2.228, 0.957, 6.594], ["Mo", 2.228, 3.703, 6.778], ["Mo", 2.228, 6.488, 7.065], ["Mo", 2.228, 9.189, 7.385], ["Mo", 2.228, 11.84, 7.662], ["Mo", 0.0, -0.065, 7.821], ["Mo", 4.456, 2.653, 7.967], ["Mo", 4.456, 5.428, 8.163], ["Mo", 4.456, 8.21, 8.591], ["Mo", 4.456, 10.865, 8.88], ["Mo", 4.456, 13.539, 9.075], ["Mo", 2.228, 1.635, 9.195], ["Mo", 2.228, 4.372, 9.326], ["Mo", 2.228, 7.227, 9.746], ["Mo", 2.228, 9.88, 10.19], ["Mo", 2.228, 12.57, 10.326], ["Mo", 4.456, 0.655, 10.439], ["Mo", 4.456, 3.343, 10.527], ["Mo", 4.456, 6.034, 10.603], ["Mo", 4.456, 9.03, 11.423], ["Mo", 4.456, 11.625, 11.634], ["Mo", 4.456, 14.283, 11.71], ["Mo", 2.228, 2.377, 11.768], ["Mo", 2.228, 5.101, 11.845], ["Mo", 4.456, 6.958, 12.865], ["Mo", 2.228, 10.803, 12.95], ["Mo", 2.228, 13.403, 12.98], ["Mo", 4.456, 1.463, 13.002], ["Mo", 4.456, 4.168, 13.029], ["Mo", 2.228, 8.28, 13.549], ["Mo", 2.228, 5.721, 14.31], ["Mo", 2.228, 3.097, 14.353], ["Mo", 2.228, 0.42, 14.366], ["Mo", 4.456, 12.32, 14.42], ["Mo", 4.456, 9.537, 14.585], ["Mo", 4.456, 6.753, 15.342], ["Mo", 4.456, 4.033, 15.657], ["Mo", 4.456, 1.338, 15.7], ["Mo", 2.228, 13.248, 15.754], ["Mo", 2.228, 10.538, 15.854], ["Mo", 2.228, 7.905, 16.335], ["Mo", 2.228, 5.08, 16.79], ["Mo", 2.228, 2.322, 16.936], ["Mo", 4.456, 14.22, 17.016], ["Mo", 4.456, 11.534, 17.154], ["Mo", 4.456, 8.901, 17.475], ["Mo", 4.456, 6.158, 17.895], ["Mo", 4.456, 3.362, 18.152], ["Mo", 4.456, 0.623, 18.273], ["Mo", 2.228, 12.539, 18.41], ["Mo", 2.228, 9.89, 18.683], ["Mo", 2.228, 7.189, 19.025], ["Mo", 2.228, 4.409, 19.321], ["Mo", 2.228, 1.651, 19.501], ["Mo", 4.456, 13.548, 19.659], ["Mo", 4.456, 10.879, 19.888], ["Mo", 4.456, 8.2, 20.191], ["Mo", 4.456, 5.453, 20.482], ["Mo", 4.456, 2.683, 20.716], ["Mo", 0.0, -0.043, 20.896], ["Mo", 2.228, 11.884, 21.117], ["Mo", 2.228, 9.203, 21.382], ["Mo", 2.228, 6.484, 21.656], ["Mo", 2.228, 3.731, 21.904], ["Mo", 2.228, 0.99, 22.124], ["Mo", 4.456, 12.893, 22.339], ["Mo", 4.456, 10.204, 22.587], ["Mo", 4.456, 7.497, 22.845], ["Mo", 4.456, 4.766, 23.097], ["Mo", 4.456, 2.03, 23.326], ["Mo", 2.228, 13.922, 23.556], ["Mo", 2.228, 11.221, 23.792], ["Mo", 2.228, 8.514, 24.046], ["Mo", 2.228, 5.79, 24.286], ["Mo", 2.228, 3.06, 24.524], ["Mo", 2.228, 0.34, 24.748], ["Mo", 4.456, 12.245, 24.988], ["Mo", 4.456, 9.535, 25.233], ["Mo", 4.456, 6.818, 25.48]], "upper_crystal": {"fills_the_heights_above_A": 25.596, "vectors_A": [[4.4559, 0.0, 0.0], [-2.2279, 14.6095, 0.0], [0.0, -2.7181, 0.2402]], "atoms_A": [["Mo", 4.456, 13.604, 19.71]]}}, "notes_on_the_results": {"doubts": ["In the transmission's longer slab r²SCAN leaves a force of 0.14 eV/Å on a relaxed atom."]}, "run_times": ["r²SCAN relaxation between two leads, in our DFT code (162 atoms): 20 s on one H200.", "r²SCAN transmission in our DFT code (228 atoms): 2,577 s on 32 vCPUs (AMD EPYC).", "PBEsol transmission in our DFT code (228 atoms): 3,885 s on 32 vCPUs (AMD EPYC).", "LAK transmission in our DFT code (228 atoms): 5,078 s on 32 vCPUs (AMD EPYC)."]}